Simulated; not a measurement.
{"formula": "Sc2HfNi4Ge4", "space_group": "Immm", "property": "optical response and colour of a metal", "method": {"name": "r²SCAN", "program": "dft", "known_error": "In our tests on 21 metals, its reflectance near 633 nm missed the measured one by 4 percentage points in the median, but by 19 to 28 in copper, TiN and AuAl₂, and in an earlier test by 38 in VN."}, "notes": ["The spectrum is that of independent particles, without local fields or spin–orbit coupling. The free electrons' damping isn't calculated, but taken as 0.1 eV. The transitions between bands are smeared by 0.1 eV, and their lifetimes, which would smooth peaks and dips, are left out.", "A reflectance is a flat surface's at normal incidence, and the colour is that of its mirror reflection in daylight. They and ε are means over polarisations. The film is free-standing and has that mean ε, and the sunlight is AM1.5G. The sphere is far smaller than the wavelength, and a value for a range is a mean over photon energy.", "The lowest plasmon is taken as the first energy at which ε₁ rises through zero with an ε₂ under 2, or under 5 if that zero is sharp. The strongest peak of energy loss can lie far higher. Over 8 eV ε₁ often grazes zero, so the plasmon can be many eV wide, and another zero could have counted. Its energy hasn't been tested against measurement."], "structure": {"cell": {"a": 3.881, "b": 6.534, "c": 12.837}, "sites": [["Sc", "4i", 0, 0, 0.3727], ["Hf", "2b", 0, 0.5, 0.5], ["Ni", "8l", 0, 0.1966, 0.1778], ["Ge", "4g", 0, 0.2993, 0], ["Ge", "4j", 0.5, 0, 0.2174]], "relaxed_in": "r²SCAN", "starting_structure": "a calculated one from the Open Quantum Materials Database"}, "values": {"unscreened_plasma_energy_of_free_electrons_eV": 2.77, "least_unscreened_plasma_energy_over_polarisations_eV": 2.3, "polarisation_of_plasmon_and_onset": "along a", "lowest_plasmon_eV": 17.4, "interband_onset_eV": null, "reflectance_percent": {"450 nm": 46, "550 nm": 51, "633 nm": 49, "650 nm": 48}, "permittivity_at_633_nm": {"ε1": 6.0, "ε2": 19}, "interband_ε2": {"0.5 eV": 37, "0.75 eV": 25, "1 eV": 29, "1.25 eV": 30, "1.5 eV": 24, "2 eV": 19, "3 eV": 14, "5 eV": 10}, "colour_CIELAB": {"L*": 76, "a*": -2, "b*": 4, "C*": 4}, "sunlight_absorbed_by_an_opaque_piece_percent": 48, "daylight_through_a_10_nm_film_percent": 23, "width_of_hyperbolic_range_eV": 0.0, "absorption_of_a_small_sphere_in_water_um2_per_um3": {"400 to 700 nm": 14, "700 to 1350 nm": 4.9}, "mean_interband_ε2_from_800_to_2500_nm": 28}, "ground_state": {"method": "r²SCAN", "program": "dft", "energy_above_hull_meV_per_atom": 21, "magnetic_order": "none"}, "notes_on_the_results": {"notes": ["The free electrons' plasma energy is 2.77 eV (3.3 along a, 2.3 along b and 2.7 along c). The plasmon is given for light polarised along a, where the crystal conducts best. That polarisation's ε₁ first rises through zero at 0.70 eV, but with an ε₂ of 21 that is too damped to count as a plasmon. The lowest zero that is sharp, or has little loss, is the plasmon at 17.40 eV.", "For light polarised along a, the ε₂ of the transitions between bands is already over 1 at 0.3 eV, the lowest energy that is looked at, so no onset is given. A clear window, in which it stays under 1 just above the plasmon, is looked for only where the plasmon lies under 5 eV.", "At 633 nm, depending on the polarisation, it reflects 48% along a, 49% along b and 50% along c, a contrast of 2 points.", "The absorption of a small sphere of it in water has no strong, clear peak between 0.5 and 5 eV, but rises to 47 μm² per μm³ by 5 eV. The sphere's plasmon needs ε₁ near −3.5 and a small ε₂.", "From 4.83 eV to 5.83 eV, ε₁ is negative for one polarisation and positive for another, and that is the widest of several such stretches. But to count as hyperbolic it has to be larger in size than ε₂ in both, and no such range is 0.05 eV wide. Within that stretch it comes nearest at 5.19 eV, where ε is −0.82 + 9.9i along a, −1.0 + 9.4i along b and 0.96 + 8.7i along c."]}, "run_times": {"this_property": ["r²SCAN single point with independent-particle optics (11 atoms, 432 k-points, 174 bands, k·p interpolation between the k-points): 3.2 min on 4 vCPUs (AMD EPYC)."]}}